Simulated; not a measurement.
{"formula": "Si", "space_group": "P2_1/m", "property": "orbital make-up of the electronic states", "method": {"name": "r²SCAN, with Löwdin's projections of the states", "program": "our DFT code", "known_error": "In our tests on 61 crystals, our DFT code and VASP agreed within 0.05 eV on a centre and 1 point on a share nine times in ten, but another choice of orbitals often changes a share by 10 to 60% of itself, and typically moves a centre by 0.1 eV, or by 0.3 for an early metal's d and 0.7 for a metal's p."}, "notes": ["Our DFT code projects the states on free atoms' orbitals, made orthogonal by Löwdin's method, and our own script averages over energy, so counts and shares are approximate.", "A shell's centre is the mean energy of the middle 80% of its filled states, over all its element's atoms, and its marks are the means around their 10% and 90% points. Its count includes its share of the bonds, so a formally empty shell has one too.", "Energies are from the valence-band top, and states are counted down to −17 eV. A shell may have gaps between its marks, so its centre is a mean and needn't be a level. Weight in a distant band can pull a mark far out, and the centre too.", "The shares of the highest filled and the lowest empty state are means over any states that are degenerate with them. Those within 0.3 eV can differ, since a flatter band nearby can outweigh that state."], "caution": "Some of these results are doubtful; see the notes after them.", "values": {"filled_shells": {"Si 3p": {"electrons_per_atom": 2.8, "centre_eV": -3.5, "lower_mark_eV": -8.4, "upper_mark_eV": -1.1}}, "shares_within_0.3_eV_of_the_valence_band_top_percent": {"Si 3p": 96, "the rest": 4}, "shares_within_0.3_eV_of_the_conduction_band_bottom_percent": {"Si 3p": 57, "the rest": 43}, "shares_of_the_highest_filled_state_percent": {"Si 3p": 97, "the rest": 3}, "shares_of_the_lowest_empty_state_percent": {"Si 3p": 64, "the rest": 36}}, "structure": {"cell": {"a": 6.631, "b": 3.844, "c": 14.768, "beta": 98.49}, "sites": [["Si", "2e", 0.011, 0.25, 0.2871], ["Si", "2e", 0.2303, 0.25, 0.9219], ["Si", "2e", 0.2835, 0.25, 0.0832], ["Si", "2e", 0.4811, 0.25, 0.6951], ["Si", "2e", 0.5367, 0.25, 0.8586], ["Si", "2e", 0.7081, 0.25, 0.3538], ["Si", "2e", 0.8102, 0.25, 0.6527], ["Si", "2e", 0.8944, 0.25, 0.5021], ["Si", "2e", 0.9581, 0.25, 0.1277]], "relaxed_in": "r²SCAN", "starting_structure": "a calculated one from the Open Quantum Materials Database"}, "ground_state": {"method": "r²SCAN", "program": "our DFT code", "energy_above_hull_meV_per_atom": 37, "magnetic_order": "none"}, "notes_on_the_results": {"notes": ["The rest of the states lies in shells that aren't named, such as most elements' outer s, or in no orbital, as between the atoms. At the conduction-band bottom it is so large that the named shells are a poor description.", "The remaining notes are on the crystal's structure and ground state.", "Another structure of this formula, a measured one (COD 4104917) in space group Fd-3m, lies 37 meV per atom below the crystal.", "At its size, the gap in r²SCAN is typically 20 to 40% too narrow, by our tests, and can be under half the real one."]}, "run_times": {"this_property": ["Our DFT code, r²SCAN single point with density of states (18 atoms, 84 k-points, 540-point k-mesh for the density of states): 21 s on 16 vCPUs (AMD EPYC)."]}}